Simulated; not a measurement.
{"formula": "La2SnSi", "space_group": "P2_1/m", "property": "electric field gradients and quadrupole couplings", "method": {"name": "r²SCAN", "program": "dft", "known_error": "In our tests on 74 crystals, none a known magnet or with a U, 83 quadrupole couplings lay typically 10% from the measured ones, but small ones can be far off, and in four salts with nearly degenerate d orbitals Fe's Mössbauer splittings were mostly 1.6 to 3 times too large."}, "notes": ["The gradients are for atoms at rest. Vzz is the tensor's principal value of largest size. A coupling is the size of eQVzz/h, for the isotope's tabulated quadrupole moment Q (Stone, IAEA, INDC(NDS)-0833, 2021). A site's number counts its element's sites in the structure's order.", "Spin–orbit coupling is left out, which can move the gradients at and beside Sn. In our tests it moved some heavy elements' by next to nothing, and Bi's in Bi₂Se₃ by over half.", "The gradients are those of the magnetic state, whose order, uneven filling of the orbitals or slight distortion can give a site a gradient or an asymmetry that the structure's symmetry forbids. Where it makes a site's atoms differ, the largest is given. An NQR line leaves out the hyperfine field of that order, which would split it."], "caution": "Some of these results are doubtful; see the notes after them.", "values": {"sites": {"La1": {"Vzz_1e21_V_per_m2": -3.54, "asymmetry": 0.98, "isotope": "139La", "quadrupole_coupling_size_MHz": 17.7, "highest_NQR_line_MHz": 3.39}, "La2": {"Vzz_1e21_V_per_m2": 3.64, "asymmetry": 0.99, "isotope": "139La", "quadrupole_coupling_size_MHz": 18.1, "highest_NQR_line_MHz": 3.48}, "Sn": {"Vzz_1e21_V_per_m2": -16.2, "asymmetry": 0.65}, "Si": {"Vzz_1e21_V_per_m2": -3.32, "asymmetry": 0.14}}}, "structure": {"cell": {"a": 6.33, "b": 4.219, "c": 9.157, "beta": 107.59}, "sites": [["La", "2e", 0.1958, 0.25, 0.4206], ["La", "2e", 0.7262, 0.25, 0.9383], ["Sn", "2e", 0.6324, 0.25, 0.2871], ["Si", "2e", 0.1336, 0.25, 0.7895]], "relaxed_in": "r²SCAN", "starting_structure": "a calculated one from the Alexandria database"}, "ground_state": {"method": "r²SCAN", "program": "dft", "energy_above_hull_meV_per_atom": 42, "magnetic_order": "antiferromagnetic"}, "notes_on_the_results": {"notes": ["At Sn and Si, a coarser mesh of k-points may change the gradient by up to a quarter, or by 0.04 × 10²¹ V/m² where it is small.", "Where the asymmetry is near 1, Vzz's sign and axis say little.", "The remaining notes are on the crystal's structure and ground state.", "Only some starts reach its moments, and DFT often gives such a metal moments that the real one lacks, so this one's may not be real."]}, "run_times": {"this_property": ["r²SCAN single point with electric field gradients, 2 runs (16 atoms, spin-polarised): 40 s (192 k-points) and 72 s (432 k-points) on 16 vCPUs (AMD EPYC)."]}}